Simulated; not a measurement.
{"formula": "SrPbCdO4", "space_group": "P2/m", "property": "orbital make-up of the electronic states", "method": {"name": "r²SCAN, with Löwdin's projections of the states", "program": "our DFT code", "known_error": "In our tests on 61 crystals, our DFT code and VASP agreed within 0.05 eV on a centre and 1 point on a share nine times in ten, but another choice of orbitals often changes a share by 10 to 60% of itself, and typically moves a centre by 0.1 eV, or by 0.3 for an early metal's d and 0.7 for a metal's p."}, "notes": ["Our DFT code projects the states on free atoms' orbitals, made orthogonal by Löwdin's method, and our own script averages over energy, so counts and shares are approximate.", "A shell's centre is the mean energy of the middle 80% of its filled states, over all its element's atoms, and its marks are the means around their 10% and 90% points. Its count includes its share of the bonds, so a formally empty shell has one too.", "What a shell has below the lowest energy that is counted, as in the 2s bands of N, O and F, is left out, so its count can be short.", "In our tests against measurement (in arXiv:1505.05245 and arXiv:2007.11150), r²SCAN put the d states of Zn and Cd 1.6 to 3.2 eV too high.", "Energies are from the valence-band top, and states are counted down to −12 eV, or −17 for Pb 6s and Cd 4d. A shell may have gaps between its marks, so its centre is a mean and needn't be a level. Weight in a distant band can pull a mark far out, and the centre too.", "The shares of the highest filled and the lowest empty state are means over any states that are degenerate with them. Those within 0.3 eV can differ, since a flatter band nearby can outweigh that state.", "The empty d shell of Sr is projected on for the shares, and not for the counts.", "The d shell of Sr is wide enough to take in part of the neighbours' states, so its weight in the filled states can be too high.", "These states are calculated without spin–orbit coupling, which would split Pb 6p.", "The remaining notes are on the crystal's structure and ground state.", "The gap of an oxide of Zn, Cd, In or tetravalent Sn in r²SCAN is often half the real one."], "caution": "Some of these results are doubtful; see the notes after them.", "structure": {"cell": {"a": 5.896, "b": 3.402, "c": 10.119, "beta": 91.16}, "sites": [["Sr", "2m", 0.0698, 0, 0.6869], ["Pb", "1b", 0, 0.5, 0], ["Pb", "1h", 0.5, 0.5, 0.5], ["Cd", "2m", 0.4352, 0, 0.1716], ["O", "2m", 0.234, 0, 0.9485], ["O", "2m", 0.2622, 0, 0.4631], ["O", "2n", 0.1589, 0.5, 0.189], ["O", "2n", 0.3823, 0.5, 0.7027]], "relaxed_in": "r²SCAN", "starting_structure": "a calculated one, made by putting other elements into a structure from the Materials Project or the Crystallography Open Database and relaxing it with the learned potential PET-OMat"}, "values": {"filled_shells": {"Pb 6s": {"electrons_per_atom": 1.0, "centre_eV": -6.45, "lower_mark_eV": -7.2, "upper_mark_eV": -5.6}, "Pb 6p": {"electrons_per_atom": 0.9, "centre_eV": -2.81, "lower_mark_eV": -3.9, "upper_mark_eV": -1.7}, "Cd 4d": {"electrons_per_atom": 9.9, "centre_eV": -6.26, "lower_mark_eV": -6.6, "upper_mark_eV": -5.2}, "O 2p": {"electrons_per_atom": 5.1, "centre_eV": -1.5, "lower_mark_eV": -4.1, "upper_mark_eV": -0.3}}, "shares_within_0.3_eV_of_the_valence_band_top_percent": {"O 2p": 92, "Cd 4d": 4, "Sr 4d": 1, "the rest": 3}, "shares_within_0.3_eV_of_the_conduction_band_bottom_percent": {"O 2p": 34, "Pb 6s": 17, "Sr 4d": 2, "the rest": 47}, "shares_of_the_highest_filled_state_percent": {"O 2p": 93, "Cd 4d": 3, "the rest": 4}, "shares_of_the_lowest_empty_state_percent": {"O 2p": 29, "Pb 6s": 16, "Sr 4d": 2, "the rest": 52}}, "ground_state": {"method": "r²SCAN", "program": "our DFT code", "energy_above_hull_meV_per_atom": 23, "magnetic_order": "none"}, "notes_on_the_results": {"notes": ["The rest of the states lies in shells that aren't named, such as most elements' outer s, or in no orbital, as between the atoms. At the conduction-band bottom it is so large that the named shells are a poor description. Most metals' empty p shells aren't projected on, so their neighbours' counts and shares take in part of that weight."]}, "run_times": {"this_property": ["Our DFT code, r²SCAN single point with density of states, 2 runs (14 atoms, 120 k-points, 960-point k-mesh for the density of states): 44 to 46 s each on 16 vCPUs (Intel Xeon).", "Of these, the runs added for the analysis of the shells (methods run: r²SCAN) used 12 vCPU-minutes.", "Of these, the runs added for the analysis of the band edges (methods run: r²SCAN) used 12 vCPU-minutes.", "A calculation may also rest on runs that weren't added for it."]}}